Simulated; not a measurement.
{"formula": "GdNbO4", "space_group": "P2/c", "property": "infrared spectrum", "method": {"name": "r²SCAN, from the harmonic vibrations at Γ and the Born charges, with those charges from Berry phases, and with the electronic permittivity in HSE06", "program": "dft", "known_error": "In our tests of r²SCAN on 200 measured infrared and Raman lines of 41 crystals, half of the frequencies were within 1.6% and nine in ten within 7%, soft ones worst, but no intensity was compared with a measurement; none of those tests was on a magnet."}, "notes": ["In our tests HSE06's electronic permittivity was 5% below the measured one in MnO, and 7 to 25% below PBEsol+U's in four oxides.", "By symmetry, the optical modes are 8Ag + 10Bg, seen in Raman spectra alone; and 7Au + 8Bu, seen in infrared spectra alone.", "Only a few kinds of bond are examined in naming a mode's motion, so it may also stretch others.", "The lines are at their harmonic, transverse frequencies. Stability away from Γ wasn't calculated. Intensities are areas, averaged over directions and for a mole of the formula as it's written. A relative one has the largest as 100, and is null where symmetry forbids the line. Brackets give the direction of the field that is absorbed. Only the main shares of the kinetic energy are given.", "The remaining notes are on the crystal's structure and ground state.", "In a wide-gap oxide of Ti, V, Nb, Ta, Mo or W, the gap in r²SCAN is typically 0 to 15% below the measured edge of absorption, by our tests.", "r²SCAN can choose the wrong magnetic order, or give one to a crystal that really has none."], "values": {"infrared_active_lines": 15, "strongest_line_cm-1": 650, "its_intensity_km_per_mol": 1542, "total_intensity_km_per_mol": 6719, "highest_polar_longitudinal_frequency_cm-1": 849, "lines": [{"frequency_cm-1": 115, "symmetry": "Bg", "relative_intensity": null, "raman_active": true, "kinetic_energy": "Gd 89%"}, {"frequency_cm-1": 122, "symmetry": "Ag", "relative_intensity": null, "raman_active": true, "kinetic_energy": "Gd 63%, Nb 26%"}, {"frequency_cm-1": 129, "symmetry": "Bg", "relative_intensity": null, "raman_active": true, "kinetic_energy": "Gd 81%, Nb 17%"}, {"frequency_cm-1": 158, "symmetry": "Au (∥ b)", "relative_intensity": 5, "raman_active": false, "kinetic_energy": "Gd 48%, Nb 40%"}, {"frequency_cm-1": 162, "symmetry": "Bg", "relative_intensity": null, "raman_active": true, "kinetic_energy": "Nb 45%, O 39%, Gd 16%"}, {"frequency_cm-1": 163, "symmetry": "Bu (⊥ b)", "relative_intensity": 7, "raman_active": false, "kinetic_energy": "Gd 43%, O 30%, Nb 27%"}, {"frequency_cm-1": 176, "symmetry": "Ag", "relative_intensity": null, "raman_active": true, "kinetic_energy": "O 54%, Gd 30%, Nb 16%"}, {"frequency_cm-1": 181, "symmetry": "Bu (⊥ b)", "relative_intensity": 34, "raman_active": false, "kinetic_energy": "O 48%, Gd 38%"}, {"frequency_cm-1": 195, "symmetry": "Bu (⊥ b)", "relative_intensity": 6, "raman_active": false, "kinetic_energy": "O 79%, Nb 17%"}, {"frequency_cm-1": 203, "symmetry": "Bg", "relative_intensity": null, "raman_active": true, "kinetic_energy": "Nb 52%, O 47%"}, {"frequency_cm-1": 236, "symmetry": "Au (∥ b)", "relative_intensity": 14, "raman_active": false, "kinetic_energy": "O 95%"}, {"frequency_cm-1": 244, "symmetry": "Ag", "relative_intensity": null, "raman_active": true, "kinetic_energy": "O 91%"}, {"frequency_cm-1": 265, "symmetry": "Bu (⊥ b)", "relative_intensity": 8, "raman_active": false, "kinetic_energy": "O 83%"}, {"frequency_cm-1": 283, "symmetry": "Bu (⊥ b)", "relative_intensity": 25, "raman_active": false, "kinetic_energy": "O 70%, Nb 27%"}, {"frequency_cm-1": 294, "symmetry": "Ag", "relative_intensity": null, "raman_active": true, "kinetic_energy": "O 60%, Nb 36%"}, {"frequency_cm-1": 311, "symmetry": "Bg", "relative_intensity": null, "raman_active": true, "kinetic_energy": "Nb 51%, O 40%"}, {"frequency_cm-1": 315, "symmetry": "Au (∥ b)", "relative_intensity": 0, "raman_active": false, "kinetic_energy": "O 98%"}, {"frequency_cm-1": 350, "symmetry": "Bg", "relative_intensity": null, "raman_active": true, "kinetic_energy": "O 98%"}, {"frequency_cm-1": 382, "symmetry": "Au (∥ b)", "relative_intensity": 47, "raman_active": false, "kinetic_energy": "O 86%"}, {"frequency_cm-1": 393, "symmetry": "Ag", "relative_intensity": null, "raman_active": true, "kinetic_energy": "O 100%"}, {"frequency_cm-1": 401, "symmetry": "Bu (⊥ b)", "relative_intensity": 46, "raman_active": false, "kinetic_energy": "O 88%"}, {"frequency_cm-1": 403, "symmetry": "Bg", "relative_intensity": null, "raman_active": true, "kinetic_energy": "O 96%"}, {"frequency_cm-1": 479, "symmetry": "Ag", "relative_intensity": null, "raman_active": true, "kinetic_energy": "O 99%"}, {"frequency_cm-1": 479, "symmetry": "Bg", "relative_intensity": null, "raman_active": true, "kinetic_energy": "O 97%"}, {"frequency_cm-1": 527, "symmetry": "Au (∥ b)", "relative_intensity": 7, "raman_active": false, "kinetic_energy": "O 97%"}, {"frequency_cm-1": 535, "symmetry": "Bu (⊥ b)", "relative_intensity": 76, "raman_active": false, "kinetic_energy": "O 82%, Nb 18%", "motion": "stretches Nb–O"}, {"frequency_cm-1": 589, "symmetry": "Au (∥ b)", "relative_intensity": 49, "raman_active": false, "kinetic_energy": "O 93%", "motion": "stretches Nb–O"}, {"frequency_cm-1": 631, "symmetry": "Bg", "relative_intensity": null, "raman_active": true, "kinetic_energy": "O 95%", "motion": "stretches Nb–O"}, {"frequency_cm-1": 646, "symmetry": "Ag", "relative_intensity": null, "raman_active": true, "kinetic_energy": "O 91%", "motion": "stretches Nb–O"}, {"frequency_cm-1": 650, "symmetry": "Bu (⊥ b)", "relative_intensity": 100, "raman_active": false, "kinetic_energy": "O 80%, Nb 19%", "motion": "stretches Nb–O"}, {"frequency_cm-1": 673, "symmetry": "Bg", "relative_intensity": null, "raman_active": true, "kinetic_energy": "O 86%", "motion": "stretches Nb–O"}, {"frequency_cm-1": 774, "symmetry": "Au (∥ b)", "relative_intensity": 12, "raman_active": false, "kinetic_energy": "O 99%", "motion": "stretches Nb–O"}, {"frequency_cm-1": 799, "symmetry": "Ag", "relative_intensity": null, "raman_active": true, "kinetic_energy": "O 94%", "motion": "stretches Nb–O"}]}, "structure": {"cell": {"a": 5.154, "b": 5.495, "c": 5.363, "beta": 95.86}, "sites": [["Gd", "2e", 0, 0.2404, 0.25], ["Nb", "2f", 0.5, 0.6999, 0.25], ["O", "4g", 0.2555, 0.0836, 0.5995], ["O", "4g", 0.2668, 0.4397, 0.9811]], "relaxed_in": "r²SCAN", "starting_structure": "a calculated one from the Alexandria database"}, "ground_state": {"method": "r²SCAN", "program": "dft", "energy_above_hull_meV_per_atom": 0, "magnetic_order": "antiferromagnetic"}, "notes_on_the_results": {"notes": ["The Born charges, as means over directions and each element's atoms, are 4.35 for Gd, 5.60 for Nb and −2.49 for O. A line's dipole needn't follow from the mean Born charges, since their principal values run from −4.28 to −1.18 for O."]}, "run_times": {"this_property": ["r²SCAN finite-difference Γ-point phonons with their ground state (12 atoms, 72 k-points, spin-polarised): 2.4 min on 16 vCPUs (AMD EPYC).", "r²SCAN single point with Berry-phase polarisation (12 atoms, 5×5×5 k-mesh, spin-polarised): 50 s on 4 vCPUs (Intel Xeon).", "r²SCAN single point with Berry-phase polarisation, 18 runs (12 atoms, 5×5×5 k-mesh, spin-polarised): 8 to 27 s each on 16 vCPUs, summing to 4.3 min.", "HSE06 single point (12 atoms, 3×3×3 k-mesh, spin-polarised): 17 s on 16 vCPUs (AMD EPYC).", "HSE06 DFPT permittivity and Born charges with their ground state (12 atoms, 3×3×3 k-mesh, further k-points of its own for the field's response, spin-polarised): 4.4 min on 16 vCPUs (Intel Xeon).", "Together these used 3.1 vCPU-hours."]}}